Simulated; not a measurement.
{"formula": "CaAgF4", "space_group": "I4_1/a", "property": "magnetic ground state among collinear orders", "method": {"name": "r²SCAN", "program": "dft", "known_error": "On insulators without a U in our tests, it told rightly whether a magnet has a net moment or is an antiferromagnet in 124 of 135, missed measured ordered moments by 0.4 μB on average, and gave an order to 9 of 22 that really have none. Its competing phases and elements may have used any of our builds. Put on one zero, their energies agreed within 0.13 meV per atom in nine of ten, but about one magnetic run in fifty ended in another state."}, "notes": ["The moments are spins alone, and a site's is that within a sphere whose radius is about 0.4 of its atom's shortest bond."], "caution": "Some of these results are doubtful; see the notes after them.", "values": {"magnetic_order": "antiferromagnetic", "kind_of_order_is_decided_in_this_method": true, "net_moment_μB_per_formula_unit": 0.0, "site_moments_μB": {"Ag": [0.56, -0.56], "F": [0.1, -0.1]}, "list_of_orders": [{"order": "the ground state's order (spins opposed in all of the Ag–Ag pairs at 3.78 Å and none at 5.75 Å)", "energy_meV_per_magnetic_atom": -5.9}, {"order": "spins opposed in 1/4 of the Ag–Ag pairs at 3.78 Å and half at 5.75 Å", "energy_meV_per_magnetic_atom": -4.2}, {"order": "spins opposed in half of the Ag–Ag pairs at 3.78 Å and none at 5.75 Å", "energy_meV_per_magnetic_atom": -3.0}, {"order": "spins opposed in half of the Ag–Ag pairs at 3.78 Å and all at 5.75 Å", "energy_meV_per_magnetic_atom": -2.8}, {"order": "parallel spins", "energy_meV_per_magnetic_atom": 0}]}, "structure": {"origin_choice": 2, "cell": {"a": 5.746, "c": 9.853}, "sites": [["Ag", "4a", 0, 0.25, 0.125], ["Ca", "4b", 0, 0.25, 0.625], ["F", "16f", 0.1497, 0.073, 0.8292]], "relaxed_in": "r²SCAN", "starting_structure": "a calculated one from the Alexandria database"}, "ground_state": {"method": "r²SCAN", "program": "dft", "energy_above_hull_meV_per_atom": 86}, "notes_on_the_results": {"notes": ["By their coarse meshes of k-points, the list's energies can be several meV off.", "The crystal lies 86 meV per atom above another structure of this formula, one built by analogy with a form of CaCuF₄, in space group I4/mcm.", "Spins are opposed in all of the Ag–Ag pairs at 3.78 Å. The spins form alternating (001) layers, 2.5 Å apart.", "This is the lowest state found from seven collinear starts. The list's distances and energies, per Ag, are from rougher runs with fewer k-points, on the structure relaxed from parallel spins. With the full k-points, and relaxed only where that promised a gain, this state lies 5.9 meV per Ag below parallel spins. Relaxing this order promised next to no gain, so its structure is the one to which the parallel start relaxed. The list leaves out further states, from −1.6 up.", "Without a U, the gap in r²SCAN of a compound with moments on an open d shell can be several times too narrow."]}}